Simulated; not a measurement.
{"formula": "BiMgO2F", "space_group": "P4mm", "property": "second-order optical susceptibility", "method": {"name": "r²SCAN perturbation theory to third order, for the electrons at low frequency with the ions held", "program": "The DFT code, with our own scripts for the figures over directions", "known_error": "In our tests on 17 crystals with gaps over 1.5 eV in r²SCAN, a main entry was typically 15% from the one measured with infrared light and at worst 3 times it, in NaNO₂, and small entries were far rougher."}, "notes": ["The response has local fields but no excitons, and keeps r²SCAN's own gap, which is about 2.7 eV on its k-mesh, though a mesh can miss the band edges.", "d is half of χ⁽²⁾, in Voigt's notation with x, y and z along a, b and c. Symmetry, and Kleinman's at low frequency, gives the entries that aren't listed, and all change sign in the inverted crystal.", "A powder's d is Kurtz and Perry's root mean square over orientations, which ignores phase matching. The largest d is a size, without its sign.", "Where a cation has a lone pair, as Pb, Bi and Sn can, r²SCAN can greatly overstate the polar distortion, as it did in PbTiO₃ and Sn₂P₂S₆.", "The tests that give the known error had no compound of Bi.", "The values leave out spin–orbit coupling.", "The remaining notes are on the crystal's structure and ground state.", "With spin–orbit coupling a gap in r²SCAN is usually too narrow, so it needn't be nearer the real one than the gap without."], "structure": {"cell": {"a": 3.836, "c": 4.833}, "sites": [["Bi", "1a", 0, 0, 0], ["Mg", "1b", 0.5, 0.5, 0.3704], ["O", "2c", 0.5, 0, 0.236], ["F", "1b", 0.5, 0.5, 0.7643]], "relaxed_in": "r²SCAN", "starting_structure": "a calculated one from the Open Quantum Materials Database"}, "values": {"powder_d_pm_per_V": 3.03, "largest_d_with_pump_and_harmonic_polarised_alike_pm_per_V": 5.03, "light_polarised_for_that_d": "along c", "d_pm_per_V": {"d33": -5.03, "d31": 2.93}, "refractive_indices_for_light_polarised": {"across c": 2.039, "along c": 1.758}, "miller_ratio_pm_per_V": 0.138}, "ground_state": {"method": "r²SCAN", "program": "dft", "energy_above_hull_meV_per_atom": 2, "magnetic_order": "none"}, "notes_on_the_results": {"notes": ["Miller's ratio is the powder's d over the cube of the mean linear susceptibility. The run bounds its own numerical error at 0.02 pm/V in an entry of d.", "The remaining notes are on the crystal's structure and ground state.", "Without spin–orbit coupling, a wide gap in r²SCAN of an oxide of Bi is typically within about 10% of the measured edge of absorption."]}, "run_times": {"this_property": ["r²SCAN DFPT Raman tensors and χ⁽²⁾ with their ground state (5 atoms, 4×4×4 k-mesh, 180-point k-mesh for the density and further k-points of its own for the field's response): 23 s on 16 vCPUs (AMD EPYC)."]}}